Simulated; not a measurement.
{"formula": "Mn3V(PO4)6", "space_group": "R3", "property": "band gap", "method": {"name": "HSE06, without phonons or spin–orbit coupling", "program": "dft", "known_error": "In our tests on 44 magnetic insulators of 3d metals, HSE06 missed the measured gap, mostly an edge of absorption, by 0.7 eV on average, and was usually too wide."}, "notes": ["The least direct gap is taken within one spin.", "HSE06 can hold up moments and open a false gap in a compound that is really a metal, as many with one d electron or a mixed valence are.", "Coordinates of k are in the reciprocal axes of the conventional cell.", "The remaining notes are on the crystal's structure and ground state.", "r²SCAN+U can choose the wrong magnetic order, or give one to a crystal that really has none."], "caution": "The crystal's structure or ground state is in some doubt; see the notes after the results.", "structure": {"cell": {"a": 8.129, "c": 21.41}, "sites": [["Mn", "3a", 0, 0, 0], ["Mn", "3a", 0, 0, 0.2139], ["Mn", "3a", 0, 0, 0.5069], ["V", "3a", 0, 0, 0.7212], ["P", "9b", 0.0015, 0.2858, 0.6087], ["P", "9b", 0.0026, 0.7211, 0.1108], ["O", "9b", -0.019, 0.8076, 0.7704], ["O", "9b", 0.0884, 0.2207, 0.264], ["O", "9b", 0.0822, 0.2172, 0.5562], ["O", "9b", 0.0065, 0.8134, 0.0487], ["O", "9b", 0.1985, 0.7473, 0.8304], ["O", "9b", 0.1478, 0.4798, 0.3366], ["O", "9b", 0.1374, 0.4991, 0.6141], ["O", "9b", 0.2016, 0.7549, 0.1229]], "relaxed_in": "r²SCAN+U (U = 1.7 eV on Mn and 1 eV on V)", "starting_structure": "a calculated one from the Materials Project"}, "values": {"band_gap_eV": 0.19, "gap_type": "indirect", "valence_top_at": "zone-boundary point k = (0.5, 0, 0.5)", "conduction_bottom_at": "zone-boundary point k = (0, 0, 1.5)", "least_direct_gap_eV": 0.25, "least_direct_gap_at": "zone-boundary point k = (0.5, 0, 0.5)", "sizes_of_the_largest_moments_within_atomic_spheres_μB": {"Mn": 2.63, "O": 0.13}}, "ground_state": {"method": "r²SCAN+U", "program": "dft", "energy_above_hull_meV_per_atom": 56, "band_gap_eV": 0.0, "magnetic_order": "ferrimagnetic", "kind_of_order_is_decided_in_this_method": false}, "notes_on_the_results": {"notes": ["Both edges belong to the majority spin.", "The remaining notes are on the crystal's structure and ground state.", "The crystal's relaxation moved far from the starting structure.", "The magnetic order is undecided, since the lowest states are too close to rank with confidence.", "The ground state's Fermi level lies less than 0.1 eV below a gap of about 1.8 eV, with 1 hole between them for every 34 atoms. A functional without exact exchange, or a high symmetry, can spread out a carrier that the real crystal traps.", "The crystal comes out as a metal with its U, which suits insulators: a U favours moments, and an order of charges or orbitals that would open a gap can be missed."]}, "run_times": {"this_property": ["HSE06 single point with band energies, 3 runs (34 atoms, 48 k-points, spin-polarised): from 4.5 min (bands at 7 k-points) to 5.0 min (bands at 12 k-points) on 32 vCPUs (AMD EPYC), summing to 14 min.", "PBEsol+U single point, 6 runs (34 atoms, 8 k-points, spin-polarised): 25 to 34 s each on 4 vCPUs (AMD EPYC), summing to 3.1 min.", "PBEsol+U search for the lowest filling of the orbitals (34 atoms, 8 k-points, spin-polarised, light settings): 48 s on 4 vCPUs (AMD EPYC).", "Together these used 7.9 vCPU-hours."]}}